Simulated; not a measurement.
{"formula": "Na2ZnGe2Se6", "space_group": "I4/mcm", "property": "relaxed structure and ground state", "method": {"name": "rev-vdW-DF2", "program": "VASP 6.6.1", "in_general": "The crystal is relaxed with density functional theory in VASP, a plane-wave PAW code, using rev-vdW-DF2, a nonlocal van der Waals functional, with spin. DFT starts from a learned potential's guess (PET-MAD or PET-OMat) where that lies near the starting structure, and from the starting structure too where the guess goes far. A few collinear magnetic orders are tried wherever a moment survives, and the relaxation keeps the starting symmetry unless such an order lowers it. All this is at 0 K, for perfectly ordered crystals, without zero-point energy, spin–orbit coupling or a Hubbard U. VASP gives the energies, forces and stresses, and our own optimiser moves the atoms and the cell, with the stress corrected for the finite cutoff."}, "values": {"volume_Å3_per_atom": 25.99, "density_g_per_cm3": 4.24, "formation_energy_eV_per_atom": -0.598, "band_gap_eV": 1.15, "least_direct_gap_eV": 1.24, "magnetic_order": "none"}, "structure": {"cell": {"a": 7.785, "c": 18.869}, "sites": [["Na", "8f", 0, 0, 0.1162], ["Zn", "4b", 0, 0.5, 0.25], ["Ge", "8g", 0, 0.5, 0.0856], ["Se", "8h", 0.1657, 0.6657, 0], ["Se", "16l", 0.1704, 0.6704, 0.3378]], "relaxed_in": "rev-vdW-DF2", "starting_structure": "a measured one from the Crystallography Open Database", "before_relaxation": {"space_group": "I4/mcm", "cell": {"a": 7.757, "c": 18.734}, "sites": [["Na", "8f", 0, 0, 0.1171], ["Zn", "4b", 0, 0.5, 0.25], ["Ge", "8g", 0, 0.5, 0.0853], ["Se", "8h", 0.1623, 0.6623, 0], ["Se", "16l", 0.1683, 0.6683, 0.3386]]}}, "measured": ["Measured at an unlisted temperature: a = 7.757 Å and c = 18.734 Å (Zhou et al., Dalton Transactions, 2016; COD 7038847). The relaxed volume is 1.4% larger. In the measured cell, the relaxed fractional coordinates put every atom within 0.04 Å of its measured place."], "notes_on_the_results": {"notes": ["Relaxed Na₂ZnGe₂Se₆: space group I4/mcm, 22 atoms in the primitive cell, 25.99 Å³ per atom, 4.24 g/cm³", "Neighbours: Na has 8 Se (4 at 3.02 and 4 at 3.64 Å). Zn has 4 Se at 2.50 Å [ZnSe₄ tetrahedron, angles 97 to 116°]. Ge has 4 Se (2 at 2.37 and 2 at 2.44 Å) [GeSe₄ tetrahedron, angles 97 to 114°]. Se1 has 2 Ge at 2.44 Å (83° apart) and 4 Na at 3.64 Å. Se2 has 1 Ge at 2.37 Å, 1 Zn at 2.50 Å (Ge–Se–Zn 79°) and 2 Na at 3.02 Å. The shortest Zn–Ge distance is 3.10 Å, Ge–Ge 3.23 Å and Na–Ge 3.94 Å.", "Formation energy: −0.598 eV per atom, from bcc Na (space group Im-3m), hcp Zn (space group P6_3/mmc), Ge (space group Fd-3m) and trigonal Se (space group P3_121).", "Magnetism: no moments survive from a start with parallel spins.", "Band gap (rev-vdW-DF2): 1.15 eV, indirect, from a point near k = (0.22, 0.22, 0) to the zone-boundary point k = (0, 0, 1). The least direct gap is 1.24 eV, at the zone-boundary point k = (0, 0, 1). Here k is in the reciprocal axes of the conventional cell."]}, "run_times": {"this_calculation": ["VASP, rev-vdW-DF2 single point, 2 runs (22 atoms): 52 s (9 k-points, spin-polarised, light settings) and 1.8 min (32 k-points) on 32 vCPUs (Intel Xeon).", "The learned potential PET-OMat, finite-difference Hessian to precondition DFT's relaxation (22 atoms): 12 s on 4 vCPUs (Intel Xeon).", "VASP, rev-vdW-DF2 relaxation (22 atoms, 9 k-points, 3 steps): 98 s on 32 vCPUs (Intel Xeon).", "VASP, rev-vdW-DF2 single point with band energies (22 atoms, 16 k-points, bands at 57 k-points): 6.0 min on 32 vCPUs (Intel Xeon).", "Together these used 5.5 vCPU-hours."]}}